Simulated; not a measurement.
{"formula": "Y2MoO6", "space_group": "C2/c", "property": "infrared spectrum", "method": {"name": "r²SCAN, from the harmonic vibrations at Γ and the Born charges", "program": "dft", "known_error": "In our tests of r²SCAN on 200 measured infrared and Raman lines of 41 crystals, half of the frequencies were within 1.6% and nine in ten within 7%, soft ones worst, but no intensity was compared with a measurement."}, "notes": ["By symmetry, the optical modes are 26Ag + 28Bg, seen in Raman spectra alone; and 25Au + 26Bu, seen in infrared spectra alone.", "The lines are at their harmonic, transverse frequencies. Stability away from Γ wasn't calculated. Only some are described one by one, mostly the strongest. Intensities are areas, averaged over directions and for a mole of the formula as it's written. A relative one has the largest as 100, and is null where symmetry forbids the line. Brackets give the direction of the field that is absorbed. Only the main shares of the kinetic energy are given. A line with no motion named may still stretch bonds.", "The remaining notes are on the crystal's structure and ground state.", "The gap in r²SCAN is typically 20 to 30% too narrow, by our tests."], "values": {"infrared_active_lines": 51, "strongest_line_cm-1": 714, "its_intensity_km_per_mol": 1101, "total_intensity_km_per_mol": 8679, "highest_polar_longitudinal_frequency_cm-1": 880, "lines": [{"frequency_cm-1": 92, "symmetry": "Bu (⊥ b)", "relative_intensity": 5, "raman_active": false, "kinetic_energy": "Y 45%, Mo 32%, O 24%"}, {"frequency_cm-1": 305, "symmetry": "Bu (⊥ b)", "relative_intensity": 40, "raman_active": false, "kinetic_energy": "O 85%"}, {"frequency_cm-1": 454, "symmetry": "Bu (⊥ b)", "relative_intensity": 57, "raman_active": false, "kinetic_energy": "O 92%"}, {"frequency_cm-1": 478, "symmetry": "Au (∥ b)", "relative_intensity": 30, "raman_active": false, "kinetic_energy": "O 92%"}, {"frequency_cm-1": 521, "symmetry": "Bu (⊥ b)", "relative_intensity": 48, "raman_active": false, "kinetic_energy": "O 95%"}, {"frequency_cm-1": 703, "symmetry": "Au (∥ b)", "relative_intensity": 45, "raman_active": false, "kinetic_energy": "O 83%, Mo 17%", "motion": "stretches Mo–O"}, {"frequency_cm-1": 714, "symmetry": "Bu (⊥ b)", "relative_intensity": 100, "raman_active": false, "kinetic_energy": "O 79%, Mo 20%", "motion": "stretches Mo–O"}, {"frequency_cm-1": 753, "symmetry": "Bu (⊥ b)", "relative_intensity": 57, "raman_active": false, "kinetic_energy": "O 80%, Mo 20%", "motion": "stretches Mo–O"}, {"frequency_cm-1": 798, "symmetry": "Bu (⊥ b)", "relative_intensity": 49, "raman_active": false, "kinetic_energy": "O 84%, Mo 15%", "motion": "stretches Mo–O"}, {"frequency_cm-1": 874, "symmetry": "Ag", "relative_intensity": null, "raman_active": true, "kinetic_energy": "O 88%", "motion": "stretches Mo–O"}], "all_absorbing_lines_cm-1": [92, 106, 114, 120, 124, 141, 154, 155, 160, 170, 171, 172, 183, 202, 206, 212, 232, 233, 245, 249, 260, 271, 271, 285, 305, 322, 336, 337, 348, 374, 377, 380, 397, 416, 440, 454, 454, 478, 495, 521, 524, 572, 621, 703, 714, 739, 753, 781, 798, 849, 859], "their_relative_intensities": [5, 0, 3, 2, 0, 0, 17, 7, 0, 27, 5, 7, 28, 2, 5, 1, 9, 3, 10, 13, 4, 22, 7, 22, 40, 13, 11, 23, 4, 14, 2, 9, 5, 21, 7, 57, 2, 30, 9, 48, 5, 4, 0, 45, 100, 0, 57, 20, 49, 4, 12]}, "structure": {"cell": {"a": 16.381, "b": 11.032, "c": 5.353, "beta": 108.41}, "sites": [["Y", "4e", 0, 0.1077, 0.25], ["Y", "4e", 0, 0.6358, 0.25], ["Y", "8f", 0.1679, 0.1162, 0.8789], ["Mo", "8f", 0.1545, 0.3594, 0.4399], ["O", "8f", 0.0722, 0.2355, 0.5838], ["O", "8f", 0.08, 0.4682, 0.4872], ["O", "8f", 0.0917, 0.0187, 0.0787], ["O", "8f", 0.106, 0.2801, 0.1339], ["O", "8f", 0.2281, 0.296, 0.7408], ["O", "8f", 0.2354, 0.4482, 0.3643]], "relaxed_in": "r²SCAN", "starting_structure": "a measured one from the Crystallography Open Database"}, "ground_state": {"method": "r²SCAN", "program": "dft", "energy_above_hull_meV_per_atom": 0, "magnetic_order": "none"}, "notes_on_the_results": {"notes": ["The Born charges, as means over directions and each element's atoms, are 4.15 for Y, 5.26 for Mo and −2.26 for O."]}, "run_times": {"this_property": ["r²SCAN DFPT Γ-point phonons, permittivity and Born charges with their ground state (36 atoms, 36 k-points, 288-point k-mesh for the field's response in a reduced basis): 87 min on 16 vCPUs (Intel Xeon)."]}}